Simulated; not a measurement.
{"formula": "Cs2MgMnBr6", "space_group": "R-3m", "property": "refractive index and optical absorption", "method": {"name": "r²SCAN+U+rVV10 by independent particles, moved to HSE06's gap, without excitons, local fields, phonons or spin–orbit coupling", "program": "dft", "known_error": "We have no test on magnets, and in our tests on 54 other crystals with direct gaps over 1.2 eV, it missed the refractive index measured below the gap by 3% on average."}, "notes": ["In a magnet one shift for all transitions is crude, and those within an ion's own shell, which colour many such crystals, are missing.", "The onsets share the error of HSE06's gap. We have no test on such salts of divalent manganese, and in our tests on ten ionic halides without moments, to which it gave 4 to 6 eV, HSE06 was 1.1 to 2.6 eV narrower than the measured band gap.", "The remaining notes are on the crystal's structure and ground state.", "In our tests on five chlorides and bromides, the gap in r²SCAN with a U was up to 1.5 eV too narrow.", "r²SCAN+U+rVV10 can choose the wrong magnetic order, or give one to a crystal that really has none."], "caution": "Some of these results are doubtful; see the notes after them.", "values": {"refractive_index_at_long_wavelengths": 1.83, "electronic_permittivity": 3.35, "refractive_index_at_589_nm": 1.87, "refractive_index_at_589_nm_by_polarisation": {"across c": 1.86, "along c": 1.87}, "birefringence_at_long_wavelengths": 0.006, "birefringence_at_589_nm": 0.006, "abbe_number": 32, "onset_of_direct_absorption_at_1_per_μm_eV": 4.96, "onset_above_band_gap_eV": 0.75, "onset_of_direct_absorption_at_10_per_μm_eV": 5.32, "direct_absorption_at_589_nm_per_μm": 0, "efficiency_of_an_ideal_solar_cell_0.5_μm_thick_by_direct_absorption_percent": 0.0}, "structure": {"cell": {"a": 7.584, "c": 37.869}, "sites": [["Cs", "6c", 0, 0, 0.1255], ["Cs", "6c", 0, 0, 0.2916], ["Mg", "6c", 0, 0, 0.4139], ["Mn", "3a", 0, 0, 0], ["Mn", "3b", 0, 0, 0.5], ["Br", "18h", 0.162, 0.838, 0.4569], ["Br", "18h", 0.1663, 0.8337, 0.041]], "relaxed_in": "r²SCAN+U+rVV10 (U = 1.7 eV on Mn)", "starting_structure": "a calculated one from the Alexandria database"}, "ground_state": {"method": "r²SCAN+U+rVV10", "program": "dft", "energy_above_hull_meV_per_atom": 13, "magnetic_order": "antiferromagnetic"}, "notes_on_the_results": {"notes": ["Every transition is moved up by 0.55 eV, which makes the least direct gap 4.21 eV, as in HSE06. That is also its band gap.", "The transition across r²SCAN+U+rVV10's least direct gap is forbidden or nearly so: its Kane energy 2|p|²/m is under 0.01 eV. The first transition at that point whose mean Kane energy is 1 eV or more lies 0.72 eV higher.", "Direct absorption that is under 1 per μm, but can still matter in a thick piece, begins at the least direct gap of 4.21 eV.", "Some polarisation reaches 1 per μm at 4.73 eV, and at 5.02 eV all of them do, a spread of 0.29 eV. By axis, it is first reached at 4.95 eV across c and 4.74 eV along c. In between, the strongest absorption falls back to 0.45 per μm, at 4.86 eV.", "Up to 11 eV, the mean ε₂, smoothed by 0.1 eV, has peaks of 1.7 at 5.6 eV and 5.2 at 8.5 eV.", "The order of its spins splits polarisations that the given structure makes alike, so the spread of the onsets is unsure, and the birefringence may owe something to that order.", "The remaining notes are on the crystal's structure and ground state.", "The spins lie 7.6 Å or more apart and hardly couple, so they would be paramagnetic at all but the lowest temperatures."]}, "run_times": {"this_property": ["HSE06 single point with band energies (40 atoms, 9 k-points, bands at 2 k-points, spin-polarised): 2.0 min on 32 vCPUs (Intel Xeon).", "r²SCAN+U+rVV10 single point with independent-particle optics (40 atoms, 32 k-points, 16-point k-mesh for the optics, 407 bands, k·p interpolation between the k-points, spin-polarised): 4.5 min on 16 vCPUs (Intel Xeon).", "r²SCAN+U+rVV10 single point with independent-particle optics (40 atoms, 32 k-points, 1 k-point for the optics, 123 empty bands, spin-polarised): 1.9 min on 16 vCPUs (Intel Xeon).", "Together these used 2.8 vCPU-hours."]}}